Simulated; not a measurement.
{"film": "hydrogenated amorphous carbon (a-C:H) with 36% H", "gas": "CH₄", "method": "Plane-wave PAW DFT in VASP 6.6.1, at Γ, in fixed periodic cells with one neutral molecule or atom of the gas. The learned potential PET-MAD-S 1.6, with D3, proposed the sites and paths, and chose the optimiser's steps. Any structure here was then relaxed on r²SCAN+rVV10's own forces, with a cutoff of 400 eV and VASP's standard PAW datasets for most non-metals. Those settings also gave the vibrations, and leave multiple bonds such as N₂'s about 1% too long. Energies are single points at those structures, with more accurate datasets and a cutoff of 600 eV, in r²SCAN+rVV10, rev-vdW-DF2, PBE0-D3(BJ) and r²SCAN. The last lacks long-range dispersion, and any of them may prefer another site or path than the first's. Spin is assumed to be absent. Energies have no zero-point or thermal term, unless they say so.", "cells": "The film is modelled by 5 periodic cells, with no surface, which were chosen from 12 for a low energy and a wide gap. Each was built from chosen groups, with no dangling bond, by Wooten, Winer and Weaire's bond switching on our own rough springs, at a chosen 1.75 g/cm³, so its chemistry is assumed, and a deposited film has more defects. The learned potential PET-MAD-S 1.6 then relaxed each, with or without a brief anneal, and kept whichever of 20 or more local disturbances lowered it, and r²SCAN+rVV10 relaxed it to zero stress. This case tried 5 of them, with their atoms relaxed again in VASP.", "check_against_measurements": "This case has no verdict of its own. r²SCAN+rVV10's medians, with zero-point energy, were compared with measurements by marks that were set beforehand. For He, Ne, H₂, O₂, Ar and N₂ in plain, melt-quenched amorphous SiO₂ they're 0.07 eV from silica glass's heats of solution on average, and five bind too strongly. That passes the mark of 0.1 eV, but is 64% of their mean size, so it shows little more than that they're small. SiO₂ of ordinary density that was built by bond switching does the same.", "known_errors": "These are in r²SCAN+rVV10, with percentages of the values' mean size. A case's cells scatter by 0.12 eV (33%) on average, as a standard deviation, so a median of five is itself rough. In cells of 22 films, nearly all of light elements, eight k-points, relaxing at the final settings, or single points in a second code (our DFT code) each moved the value by at most 0.006 eV (under 2%) on average, as did eight copies of the cell with one molecule, in the learned potential. A harder search from another seed found a site more than 0.05 eV lower in 1 of 30 cells, by 0.38 eV (57% of that one).", "film_alone": {"atoms_in_a_cell": {"C": 96, "H": 54}, "density_g_per_cm3": 1.79, "median_gap_at_Γ_eV": {"r²SCAN+rVV10": 2.04, "rev-vdW-DF2": 1.89, "PBE0-D3(BJ)": 3.52, "r²SCAN": 2.05}}, "definitions": "A cell's energy of solution is that of moving one molecule or atom from the vacuum to the lowest site found in that cell, and is negative where it binds. The gas has to stay whole, with no new covalent bond, though it may bind to a metal's ion, and H₂O, NH₃, HF and H₂ to any cation. The potential relaxed it from dozens of starts in each cell, and r²SCAN+rVV10 from the lowest few of those. A real film also has rare sites that cells so small lack, which could hold the first of a gas more tightly. The gas's vibrations are harmonic, with the film held. One whose force constant is negative or under 0.05 eV/Å² is listed as soft, and is raised to that wherever it's used. The film's strain energy is that of its atoms as they stand, with the gas taken away, minus the relaxed film's. Two of the film's atoms count as bonded up to 0.33 Å beyond their covalent radii's sum, but not a metal to a metal, Si or Ge, nor two cations that only share an edge. A bond is listed as broken or made only if their distance also changes by more than 0.5 Å.", "cells_with_a_value": 5, "free_gas_in_r²SCAN+rVV10": {"bonds_Å": [1.09, 1.09, 1.09, 1.09], "wavenumbers_per_cm": [1320, 1320, 1320, 1560, 1560, 3020, 3140, 3140, 3150]}, "median_energy_of_solution_eV": {"r²SCAN+rVV10": -0.31, "rev-vdW-DF2": -0.27, "PBE0-D3(BJ)": -0.29, "r²SCAN": 0.0}, "methods_with_dispersion_agree": {"on_the_sign": true, "spread_eV": 0.04, "as_a_percent_of_r²SCAN+rVV10's": 13}, "r²SCAN+rVV10's_median_with_the_gas's_zero-point_energy_eV": -0.26, "by_cell": {"cell 1": {"energy_above_the_free_gas_eV": {"r²SCAN+rVV10": -0.01, "rev-vdW-DF2": 0.12, "PBE0-D3(BJ)": 0.02, "r²SCAN": 0.31}, "r²SCAN+rVV10": {"zero-point_energy_above_the_free_gas's_eV": 0.1, "gas's_wavenumbers_per_cm": [150, 180, 220, 300, 320, 410, 1310, 1310, 1340, 1540, 1540, 3010, 3120, 3150, 3180], "gas's_bonds_Å": [1.086, 1.089, 1.091, 1.093], "nearest_contacts_Å": "H···H 1.80, H···H 2.03, H···H 2.13, H···H 2.24, H···H 2.32, H···H 2.40", "gas's_Bader_charge": 0.0, "from_its_centre_to_the_untouched_film's_nearest_atom_Å": 2.25, "film's_largest_move_Å": "H 0.14", "film's_strain_energy_eV": 0.05, "film's_bonds_changed": "none", "gas's_atoms_from_its_centre_Å": "C 0.00 0.00 0.00; H 0.69 -0.84 0.09; H 0.49 0.81 -0.53; H -0.26 0.36 0.99; H -0.90 -0.30 -0.54", "film's_atoms_within_4_Å_of_that_centre": "H -1.36 -1.31 1.34; H -1.47 1.82 -0.98; H 2.05 0.77 -1.42; H -1.09 -2.42 -0.53; H 0.33 -2.18 -1.87; H 0.73 -0.71 -2.73; H -1.96 2.21 0.67; H -2.41 0.64 1.82; C -1.60 2.65 -0.26; C 2.16 1.49 1.68; H 0.62 -1.24 2.84; H 1.65 1.06 2.55; C -2.43 -1.51 1.53; C 3.01 0.74 0.99; C -0.22 3.26 -0.02; C 0.21 -1.67 -2.83; H -0.18 2.62 2.03; H 1.01 1.63 -2.77; C -2.16 -2.50 -0.72; H 2.56 -1.09 2.02; C 0.37 3.30 1.37; C -2.98 -2.01 0.22; C 2.96 1.37 -1.54; C -1.23 -1.48 -3.14; H -1.36 0.64 -3.38; C -2.97 -0.22 2.22; C 3.40 -0.64 1.49; C 1.89 2.96 1.47; C 0.57 3.66 -1.03; H 3.66 -1.30 0.65; C -1.83 -0.33 -3.50; C 3.73 1.35 -0.19"}}, "cell 2": {"energy_above_the_free_gas_eV": {"r²SCAN+rVV10": -0.31, "rev-vdW-DF2": -0.27, "PBE0-D3(BJ)": -0.29, "r²SCAN": 0.0}, "r²SCAN+rVV10": {"zero-point_energy_above_the_free_gas's_eV": 0.05, "gas's_wavenumbers_per_cm": ["soft", 130, 140, 180, 190, 210, 1300, 1310, 1310, 1530, 1540, 3000, 3110, 3140, 3150], "gas's_bonds_Å": [1.089, 1.09, 1.092, 1.094], "nearest_contacts_Å": "H···H 2.10, H···H 2.21, H···H 2.22, H···H 2.26, H···H 2.26, H···H 2.27", "gas's_Bader_charge": -0.01, "from_its_centre_to_the_untouched_film's_nearest_atom_Å": 2.63, "film's_largest_move_Å": "H 0.07", "film's_strain_energy_eV": 0.01, "film's_bonds_changed": "none", "gas's_atoms_from_its_centre_Å": "C 0.00 0.00 0.00; H -0.50 -0.59 0.77; H 0.57 0.80 0.48; H -0.74 0.43 -0.68; H 0.68 -0.64 -0.57", "film's_atoms_within_4_Å_of_that_centre": "H 0.11 1.99 -1.81; H 0.28 -2.64 0.52; H 1.88 -1.84 0.91; H 2.58 0.93 -0.55; H -1.21 2.57 0.23; H -2.95 0.36 -0.44; H 1.45 2.83 0.02; H 1.53 -0.94 -2.65; C 0.79 -1.85 2.78; H -2.17 1.31 -2.32; H -1.13 -3.18 -0.95; C 1.97 -2.18 1.95; C -3.08 -1.78 0.00; C -3.58 -0.35 0.13; C -2.61 -2.20 1.25; H 2.40 0.19 2.81; C 3.44 0.74 -1.19; H -0.74 0.24 3.65; C 0.03 3.00 -2.23; C 0.07 -3.68 0.73; C -3.39 -0.06 1.63; C -2.82 -1.26 2.20; H 1.50 0.61 -3.46; C -1.33 3.58 -0.20; C -0.38 -2.48 2.91; C 2.15 -0.23 -3.21; H 2.77 -2.53 -1.06"}}, "cell 3": {"energy_above_the_free_gas_eV": {"r²SCAN+rVV10": -0.39, "rev-vdW-DF2": -0.37, "PBE0-D3(BJ)": -0.36, "r²SCAN": -0.09}, "r²SCAN+rVV10": {"zero-point_energy_above_the_free_gas's_eV": 0.04, "gas's_wavenumbers_per_cm": ["soft", 80, 110, 130, 210, 240, 1300, 1310, 1310, 1530, 1540, 2990, 3110, 3110, 3120], "gas's_bonds_Å": [1.092, 1.093, 1.094, 1.094], "nearest_contacts_Å": "H···H 2.20, H···H 2.38, H···H 2.38, H···H 2.43, H···H 2.52, H···H 2.53", "gas's_Bader_charge": 0.0, "from_its_centre_to_the_untouched_film's_nearest_atom_Å": 2.79, "film's_largest_move_Å": "H 0.08", "film's_strain_energy_eV": 0.0, "film's_bonds_changed": "none", "gas's_atoms_from_its_centre_Å": "C 0.00 0.00 0.00; H -0.29 -0.81 -0.68; H -0.90 0.46 0.41; H 0.58 0.76 -0.54; H 0.60 -0.41 0.81", "film's_atoms_within_4_Å_of_that_centre": "H -1.54 1.43 -1.84; H 1.10 2.40 1.10; H -1.48 -1.25 2.18; H 0.05 0.45 -2.90; H -0.99 -2.53 1.13; H 1.56 -2.48 -0.40; H -1.85 2.39 -0.04; H 2.90 -0.92 1.17; H -0.53 -0.35 3.30; C -1.55 -2.32 2.04; H -2.30 0.72 2.65; H -2.69 -2.10 -1.18; H -2.75 1.99 1.44; C 0.27 1.33 -3.50; H 0.72 -1.43 -3.42; C 1.85 -3.32 0.27; C -2.46 1.69 -2.37; C 2.02 -2.84 1.66; C 1.83 3.08 1.55; H 1.90 2.23 -2.59; H 2.74 -0.04 -2.82; C 2.99 -1.76 1.87; H 3.17 2.28 -0.64; H 0.19 3.47 -1.97"}}, "cell 4": {"energy_above_the_free_gas_eV": {"r²SCAN+rVV10": 0.37, "rev-vdW-DF2": 0.47, "PBE0-D3(BJ)": 0.37, "r²SCAN": 0.69}, "r²SCAN+rVV10": {"zero-point_energy_above_the_free_gas's_eV": 0.12, "gas's_wavenumbers_per_cm": [160, 200, 250, 310, 380, 430, 1320, 1320, 1340, 1550, 1550, 3040, 3150, 3190, 3210], "gas's_bonds_Å": [1.082, 1.085, 1.088, 1.09], "nearest_contacts_Å": "H···H 1.84, H···H 1.86, H···H 1.89, H···H 1.91, H···H 1.95, H···H 2.00", "gas's_Bader_charge": -0.02, "from_its_centre_to_the_untouched_film's_nearest_atom_Å": 2.32, "film's_largest_move_Å": "H 0.30", "film's_strain_energy_eV": 0.13, "film's_bonds_changed": "none", "gas's_atoms_from_its_centre_Å": "C 0.00 0.00 0.00; H -0.67 -0.18 0.84; H 1.00 0.22 0.36; H -0.36 0.84 -0.59; H 0.03 -0.88 -0.63", "film's_atoms_within_4_Å_of_that_centre": "H 0.76 2.00 1.01; H 1.54 -0.08 -1.95; H 2.17 -1.26 0.37; H -2.25 0.28 -1.23; H -0.56 1.32 2.15; H 0.92 -2.07 1.30; H -1.38 2.24 0.02; H -1.64 -1.78 -1.08; H -2.72 -0.66 0.15; H 0.56 1.29 -2.44; H 0.94 -2.36 -1.29; C 1.80 -2.25 0.68; C 1.57 0.88 -2.49; C -3.09 0.10 -0.56; C -2.24 2.12 0.65; H 0.09 -0.16 3.23; C 1.44 -3.02 -0.57; C 1.25 2.97 1.19; H 2.88 1.77 0.63; C -3.25 1.28 0.35; C -1.04 1.99 2.87; C 2.62 1.75 -1.86; H -0.11 3.66 -0.34; C -1.72 -1.22 3.03; C -2.27 -2.51 -1.57; H -1.42 -2.21 2.67; H 1.02 -1.29 -3.42; C 2.59 2.83 0.46; C -0.81 -0.36 3.85"}}, "cell 5": {"energy_above_the_free_gas_eV": {"r²SCAN+rVV10": -0.45, "rev-vdW-DF2": -0.43, "PBE0-D3(BJ)": -0.41, "r²SCAN": -0.13}, "r²SCAN+rVV10": {"zero-point_energy_above_the_free_gas's_eV": 0.04, "gas's_wavenumbers_per_cm": ["soft", 90, 110, 160, 170, 200, 1300, 1310, 1320, 1540, 1540, 2980, 3100, 3110, 3120], "gas's_bonds_Å": [1.092, 1.094, 1.094, 1.095], "nearest_contacts_Å": "H···H 2.33, H···H 2.41, H···H 2.41, H···H 2.45, H···H 2.47, H···H 2.53", "gas's_Bader_charge": -0.02, "from_its_centre_to_the_untouched_film's_nearest_atom_Å": 2.8, "film's_largest_move_Å": "H 0.01", "film's_strain_energy_eV": 0.0, "film's_bonds_changed": "none", "gas's_atoms_from_its_centre_Å": "C 0.00 0.00 0.00; H -1.05 -0.31 0.11; H 0.53 -0.11 0.95; H 0.04 1.04 -0.33; H 0.49 -0.63 -0.74", "film's_atoms_within_4_Å_of_that_centre": "H -0.66 -0.21 -2.72; H -0.55 -2.31 1.57; H 0.87 1.04 -2.59; H 2.62 0.49 -1.29; H -0.67 -0.32 3.03; H -1.85 1.95 -1.61; H 1.83 2.35 1.23; H 0.40 -3.25 -0.23; H -2.75 2.05 0.41; H 1.06 0.86 3.28; H -1.60 -2.92 -1.62; C 1.73 1.67 -2.84; H -1.96 -3.14 0.40; C -0.20 -3.00 2.35; H -1.73 2.22 2.57; C 2.97 1.11 -2.12; C -1.32 -0.47 -3.56; C 2.46 -0.70 2.90; C 1.20 -3.79 0.29; C 2.51 -3.10 0.12; H -0.53 1.44 3.69"}}}, "run_times": ["r²SCAN+rVV10 relaxation and vibrations of the free gas, in VASP (5 atoms): 632 s on 16 vCPUs (Intel Xeon).", "single points in r²SCAN+rVV10, then rev-vdW-DF2, then r²SCAN, then PBE0-D3(BJ), in VASP, 16 runs (5 to 155 atoms): 166 to 1,354 s each on 16 vCPUs (AMD EPYC, Intel Xeon).", "r²SCAN+rVV10 relaxation of the film alone, in VASP, 8 runs (150 atoms): 154 to 424 s each on 16 vCPUs (AMD EPYC).", "the search for sites and paths with the learned potential PET-MAD-S 1.6, 5 runs (155 atoms): 3,833 to 11,171 s each on 16 vCPUs (AMD EPYC, Intel Xeon).", "r²SCAN+rVV10 relaxation of the gas at a site, in VASP, 12 runs (155 atoms): 149 to 523 s each on 16 vCPUs (AMD EPYC, Intel Xeon).", "r²SCAN+rVV10 search for the saddle at a top, in VASP, 14 runs (155 atoms): 245 to 1,468 s each on 16 vCPUs (AMD EPYC, Intel Xeon).", "r²SCAN+rVV10 relaxations from both sides of the highest top, in VASP, 5 runs (155 atoms): 941 to 2,082 s each on 16 vCPUs (AMD EPYC, Intel Xeon).", "single points in r²SCAN+rVV10, in VASP, 10 runs (150 atoms): 175 to 283 s each on 16 vCPUs (AMD EPYC, Intel Xeon).", "r²SCAN+rVV10 vibrations of the gas in the held film, in VASP, 10 runs (155 atoms): 899 to 2,123 s each on 16 vCPUs (AMD EPYC, Intel Xeon)."]}